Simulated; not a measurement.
{"formula": "Ca5Ga2Ge5", "space_group": "C2/m", "property": "optical response and colour of a metal", "method": {"name": "r²SCAN", "program": "dft", "known_error": "In our tests on 21 metals, its reflectance near 633 nm missed the measured one by 4 percentage points in the median, but by 19 to 28 in copper, TiN and AuAl₂, and in an earlier test by 38 in VN."}, "notes": ["The spectrum is that of independent particles, without local fields or spin–orbit coupling. The free electrons' damping isn't calculated, but taken as 0.1 eV. The transitions between bands are smeared by 0.1 eV, and their lifetimes, which would smooth peaks and dips, are left out.", "A reflectance is a flat surface's at normal incidence, and the colour is that of its mirror reflection in daylight. They and ε are means over polarisations. The film is free-standing and has that mean ε, and the sunlight is AM1.5G. The sphere is far smaller than the wavelength, and a value for a range is a mean over photon energy.", "The lowest plasmon is taken as the first energy at which ε₁ rises through zero with an ε₂ under 2, or under 5 if that zero is sharp. The strongest peak of energy loss can lie far higher. Over 8 eV ε₁ often grazes zero, so the plasmon can be many eV wide, and another zero could have counted. Its energy hasn't been tested against measurement."], "structure": {"cell": {"a": 15.222, "b": 4.233, "c": 11.585, "beta": 130.2}, "sites": [["Ca", "2a", 0, 0, 0], ["Ca", "4i", 0.1053, 0, 0.4261], ["Ca", "4i", 0.2007, 0, 0.8301], ["Ga", "4i", 0.3621, 0, 0.7428], ["Ge", "2d", 0, 0.5, 0.5], ["Ge", "4i", 0.2513, 0, 0.3155], ["Ge", "4i", 0.4432, 0, 0.1711]], "relaxed_in": "r²SCAN", "starting_structure": "a calculated one from the Alexandria database"}, "values": {"unscreened_plasma_energy_of_free_electrons_eV": 2.69, "least_unscreened_plasma_energy_over_polarisations_eV": 1.29, "polarisation_of_plasmon_and_onset": "in the direction in which the crystal conducts best", "lowest_plasmon_eV": 13.57, "interband_onset_eV": null, "reflectance_percent": {"450 nm": 49, "550 nm": 52, "633 nm": 53, "650 nm": 52}, "permittivity_at_633_nm": {"ε1": 6.2, "ε2": 21}, "interband_ε2": {"0.5 eV": 26, "0.75 eV": 25, "1 eV": 26, "1.25 eV": 21, "1.5 eV": 16, "2 eV": 21, "3 eV": 13, "5 eV": 7.0}, "colour_CIELAB": {"L*": 77, "a*": 0, "b*": 2, "C*": 2}, "sunlight_absorbed_by_an_opaque_piece_percent": 48, "daylight_through_a_10_nm_film_percent": 23, "width_of_hyperbolic_range_eV": 0.41, "absorption_of_a_small_sphere_in_water_um2_per_um3": {"400 to 700 nm": 17, "700 to 1350 nm": 5.8}, "mean_interband_ε2_from_800_to_2500_nm": 23}, "ground_state": {"method": "r²SCAN", "program": "dft", "energy_above_hull_meV_per_atom": 115, "magnetic_order": "none"}, "notes_on_the_results": {"notes": ["The free electrons' plasma energy is 2.69 eV (3.8 along b, 2.4 at 9° from c and 1.3 nearly perpendicular to the bc plane). The plasmon is given for light polarised in the direction in which the crystal conducts best. That polarisation's ε₁ first rises through zero at 1.05 eV, but with an ε₂ of 9.7 that is too damped to count as a plasmon. The lowest zero that is sharp, or has little loss, is the plasmon at 13.57 eV.", "Up to 8 eV, the mean ε₂ of the transitions between bands has a local peak of 21 at 2.0 eV. For light polarised in the direction in which the crystal conducts best, the ε₂ of the transitions between bands is already over 1 at 0.3 eV, the lowest energy that is looked at, so no onset is given. A clear window, in which it stays under 1 just above the plasmon, is looked for only where the plasmon lies under 5 eV.", "At 633 nm, by axis, ε is −5.3 + 15i at 12° from c, 11 + 34i at 28° from a and 13 + 14i along b. Depending on the polarisation, the reflectance runs from 43 to 59%, a contrast of 15 points by the unrounded values.", "The absorption of a small sphere of it in water has no strong, clear peak between 0.5 and 5 eV, but rises to 68 μm² per μm³ by 5 eV. The sphere's plasmon needs ε₁ near −3.5 and a small ε₂.", "From 0.3 eV, the lowest energy that is looked at, to 0.71 eV the crystal is hyperbolic: ε₁ is negative for one polarisation and positive for another, and in both larger in size than ε₂. The loss matters least at 0.57 eV, where ε is −28 + 16i along b and 32 + 18i perpendicular to the bc plane. Its upper end is set by the negative ε₁, and just beyond it ε is −12 + 12i along b."]}, "run_times": {"this_property": ["r²SCAN single point with independent-particle optics (12 atoms, 240 k-points, 179 bands, k·p interpolation between the k-points): 90 s on 16 vCPUs (Intel Xeon)."]}}